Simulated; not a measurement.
{"formula": "ZnInON", "space_group": "Pmc2_1", "property": "surface energy and band edges", "of": {"face": "(0 1 0)", "termination": "InO, with ZnN at 0.96 Å beneath it as cut"}, "method": {"name": "r²SCAN on a slab, with HSE06 for the band edges that are marked so", "program": "dft", "known_error": "In our tests on ten faces, ionisation energies were on average 0.4 eV off in HSE06 and 0.8 in r²SCAN, and up to 1.1 and 1.7 too low (MgO), and seven faces' affinities 0.3 and 0.4 eV off on average, and up to 0.9 and 1.2; the surface energy is untested."}, "notes": ["The band edges are the crystal's own, and leave out the face's states in the gap.", "The cut breaks 10.5 In–O (2.15 Å) bonds per nm², for the two new faces together.", "The slab is bare and stoichiometric. A learned potential (PET-OMat) chose its cut and starting positions, from which r²SCAN relaxed it, with its middle held. A reconstruction may have been missed.", "The remaining notes are on the crystal's structure and ground state.", "The gap of an oxide of Zn, Cd, In or tetravalent Sn in r²SCAN is often half the real one."], "values": {"surface_energy_J_per_m2": 1.13, "ionisation_energy_eV": 5.16, "electron_affinity_eV": 4.69, "ionisation_energy_hse06_eV": 5.65, "electron_affinity_hse06_eV": 4.31, "gap_at_face_eV": 0.29, "filled_surface_states_above_valence_top_eV": 0.18, "tensile_surface_stress_averaged_over_directions_N_per_m": -0.7, "outer_atoms_move_out_from_slab_middle_A": {"In": -0.27, "O": -0.09}}, "structure": {"cell": {"a": 3.48, "b": 5.803, "c": 5.474}, "sites": [["Zn", "2a", 0, 0.1532, 0], ["In", "2b", 0.5, 0.3176, 0.4899], ["O", "2b", 0.5, 0.3267, 0.8824], ["N", "2a", 0, 0.1616, 0.3601]], "relaxed_in": "r²SCAN", "starting_structure": "a calculated one from the Open Quantum Materials Database", "slab": {"atoms": 32, "thickness_A": 23.2, "surface_cell": {"a": 3.48, "b": 5.47, "gamma": 90.0}}}, "ground_state": {"method": "r²SCAN", "program": "dft", "energy_above_hull_meV_per_atom": 58, "magnetic_order": "none"}, "run_times": {"this_property": ["The learned potential PET-OMat, first guess at the structure, which DFT may not use (8 atoms): 7 s on 4 vCPUs (AMD EPYC).", "The learned potential PET-OMat, screening and relaxations of candidate slabs, 4 runs (at most 128 atoms): from 35 s (1 face) to 5.0 min (13 faces) on 16 vCPUs, summing to 7.0 min.", "r²SCAN relaxation in a fixed cell, 7 runs (cell with vacuum): from 13 s (24 atoms, 35 k-points, 4 steps) to 2.0 min (80 atoms, 30 k-points, 5 steps) on 16 vCPUs (Intel Xeon), summing to 7.1 min.", "r²SCAN single point, 9 runs: from 13 s (8 atoms, 315 k-points) to 63 s (24 atoms, 54 k-points, cell with vacuum) on 4 vCPUs (Intel Xeon), summing to 4.4 min.", "r²SCAN single point, 20 runs: from 15 s (32 atoms, 54 k-points, cell with vacuum) to 6.0 min (80 atoms, 56 k-points, cell with vacuum) on 16 vCPUs (Intel Xeon), summing to 30 min.", "r²SCAN single point with band energies, 3 runs (cell with vacuum): from 47 s (32 atoms, 54 k-points, bands at 37 k-points) to 3.1 min (80 atoms, 56 k-points, bands at 16 k-points) on 16 vCPUs (Intel Xeon), summing to 4.7 min.", "r²SCAN single point with band energies, 2 runs (8 atoms, bands at 1 k-point): 9 s (160 k-points) and 14 s (250 k-points) on 4 vCPUs (Intel Xeon).", "HSE06 single point with band energies (8 atoms, 160 k-points, bands at 2 k-points): 25 s on 16 vCPUs (Intel Xeon).", "HSE06 single point, 3 runs (cell with vacuum): from 30 s (24 atoms, 15 k-points) to 2.4 min (48 atoms, 9 k-points) on 16 vCPUs (Intel Xeon), summing to 4.8 min.", "Together these used 15 vCPU-hours.", "These runs were for 7 cuts of its faces together."]}}